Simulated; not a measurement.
{"formula": "Ir2Zn6Ga", "space_group": "C2/m", "property": "Mössbauer parameters", "of": {"nucleus": "193Ir"}, "method": {"name": "r²SCAN", "program": "dft", "known_error": "These runs use's own PAW data, which differ from the ground state's."}, "notes": ["Spin–orbit coupling is left out, which can move the gradients at and beside Ir. In our tests it moved some heavy elements' by next to nothing, and Bi's in Bi₂Se₃ by over half."], "values": {"sites": {"Ir": {"isomer_shift_mm_per_s": -0.99, "quadrupole_splitting_mm_per_s": -1.81, "Vzz_1e21_V_per_m2": -10.9, "asymmetry": 0.69, "Vzz_axis": "at 85° to its shortest bond (to Ga)"}}}, "structure": {"cell": {"a": 11.973, "b": 3.792, "c": 5.858, "beta": 110.37}, "sites": [["Ir", "4i", 0.4466, 0, 0.6957], ["Zn", "4i", 0.1046, 0, 0.6524], ["Zn", "4i", 0.2268, 0, 0.3444], ["Zn", "4i", 0.326, 0, 0.9989], ["Ga", "2a", 0, 0, 0]], "relaxed_in": "r²SCAN", "starting_structure": "a calculated one from the Alexandria database"}, "ground_state": {"method": "r²SCAN", "program": "dft", "energy_above_hull_meV_per_atom": 87, "magnetic_order": "none"}, "notes_on_the_results": {"notes": ["The parameters are for atoms at rest. Velocities are for the γ ray of 73 keV. The splitting has the sign of eQVzz, for the ground level's tabulated quadrupole moment Q of +751 mb (Stone, IAEA, INDC(NDS)-0833, 2021).", "By Löwdin's projections in the DFT code, Ir's d orbitals hold 8.49 electrons, and dxy + dx²−y² − (dxz + dyz)/2 − dz² is −0.10, with z along the axis of Vzz. These counts move charge from anions to cations, so they compare only between sites with like neighbours, and to about 0.03 electron. A positive imbalance makes Vzz more positive, but uneven p orbitals, which aren't counted, often outweigh it.", "The isomer shift is against Ir metal, from the density at the nucleus by a straight line that is fitted to the measured shifts of 7 sites. So few sites make the known error itself unsure, and five of them are complex ions, which we calculated in salts of our own choice."]}, "run_times": {"this_property": ["r²SCAN single point with electric field gradients (9 atoms, 3,430 k-points): 28 s on 16 vCPUs (Intel Xeon).", "r²SCAN single point with electric field gradients on a coarser k-mesh as a check (9 atoms, 1,620 k-points): 49 s on 4 vCPUs (Intel Xeon).", "r²SCAN single point (9 atoms, 784 k-points): 15 s on 16 vCPUs (AMD EPYC).", "Together these used 15 vCPU-minutes."]}}